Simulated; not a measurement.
{"formula": "RbLaO2", "space_group": "R-3m", "property": "band gap under pressure", "method": {"name": "r²SCAN, from cells of slightly less and more volume with the shape and atoms relaxed, at 0 K", "program": "dft", "known_error": "In our tests of r²SCAN on nine mostly stiff crystals without moments, the gap's dE/d ln V was on average 1.0 eV from the measured one and its dE/dP 7 meV per GPa, though a soft crystal's error per GPa can be many times that."}, "notes": ["The remaining notes are on the crystal's structure and ground state.", "The gap in r²SCAN is typically 20 to 30% too narrow, by our tests."], "structure": {"cell": {"a": 3.738, "c": 19.607}, "sites": [["Rb", "3a", 0, 0, 0], ["La", "3b", 0, 0, 0.5], ["O", "6c", 0, 0, 0.2275]], "relaxed_in": "r²SCAN", "starting_structure": "a measured one from the Crystallography Open Database"}, "values": {"gap_slope_with_pressure_meV_per_GPa": -27.3, "gap_slope_with_log_volume_eV": 1.88, "least_direct_gap_slope_with_log_volume_eV": 1.88, "hydrostatic_bulk_modulus_GPa": 68.9}, "ground_state": {"method": "r²SCAN", "program": "dft", "energy_above_hull_meV_per_atom": 0, "band_gap_eV": 3.87, "magnetic_order": "none"}, "notes_on_the_results": {"notes": ["With 2% less and more volume (steps of 0.02 in ln V), and the shape and atoms relaxed, the pressure changes by +1.44 and −1.31 GPa, which is a bulk modulus of 68.9 GPa. Each 1% of volume changes a by 0.25% and c by 0.51%.", "The r²SCAN gap changes by −41 meV when squeezed and by +34 meV when stretched, so dE/d ln V is 1.88 eV and dE/dP is −27.3 meV per GPa.", "The gap stays direct, so the least direct gap has nearly the same slope."]}, "run_times": {"this_property": ["r²SCAN relaxation in a fixed cell, 5 runs (4 atoms, 500 k-points): from 7 s (1 step) to 10 s (3 steps) on 4 vCPUs (AMD EPYC), summing to 42 s.", "r²SCAN single point with band energies, 3 runs (4 atoms, 108 k-points, bands at 35 k-points): 4 to 7 s each on 4 vCPUs (AMD EPYC), summing to 18 s.", "Together these used 4.0 vCPU-minutes."]}}